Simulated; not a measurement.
{"formula": "ZnO2", "space_group": "Pa-3", "property": "point defect", "of": {"defect": "C on O's site"}, "method": {"name": "DD-RSH-CAM supercell at one k-point, with the atoms held where r²SCAN left them after a search in PBEsol, and corrected for its size", "program": "VASP 6.6.1, with our DFT code for the band gap and the permittivities, and pydefect 0.10.1 for the correction", "known_error": "Four deep acceptors' levels were 0.4 to 1.2 eV deeper than measured."}, "notes": ["Charges from 0 to −2 were calculated, in a supercell of 96 atoms whose images lie 9.7 Å apart. There, at one mean-value k-point, away from Γ, VASP relaxed ten defect structures with PBEsol, and then, with r²SCAN, the best at each charge that the defect held. A relaxation stops, often at its first step in the second functional, once it is predicted to gain under 4 meV more in the first or 8 meV in the second, and that gain is counted. One that runs out of steps may have up to 50 meV left. The size correction (after Kumagai and Oba) uses a static permittivity of 9.9.", "Only the nearest neighbours are listed, so longer bonds may be left out.", "In our tests on nine oxides of Zn, Cd or main-group metals, DD-RSH-CAM's gap was always wider than the measured one, by 0.7 eV on average. So this gap may be too wide, and levels may lie nearer one edge or both than is given.", "The remaining notes are on the crystal's structure and ground state.", "The gap in r²SCAN is typically 20 to 30% too narrow, by our tests."], "caution": "Some of these results are doubtful; see the notes after them.", "values": {"host_band_gap_eV": 6.4, "stable_charges": null, "transition_levels": [{"charges": "0/-2", "above_valence_band_eV": null, "below_conduction_band_eV": null}]}, "structure": {"cell": {"a": 4.873}, "sites": [["Zn", "4a", 0, 0, 0], ["O", "8c", 0.4122, 0.4122, 0.4122]], "relaxed_in": "r²SCAN", "starting_structure": "a calculated one from the Materials Project"}, "ground_state": {"method": "r²SCAN", "program": "our DFT code", "energy_above_hull_meV_per_atom": 213, "magnetic_order": "none"}, "notes_on_the_results": {"notes": ["VASP then ran DD-RSH-CAM on two of the defect's structures and on the perfect cell, with the atoms held. Those are the states that were stable in r²SCAN or might become so, and the hybrid hasn't tested any other charge. The valence-band top is the perfect cell's highest level, moved by r²SCAN's step from its k-point to the true top, and the gap of 6.4 eV is DD-RSH-CAM's by our DFT code. DD-RSH-CAM's share of exact exchange falls from 100% at short range to 26% at long range, which is the inverse of the crystal's electronic permittivity, and is half way between at 0.3 Å.", "The study in r²SCAN has these doubts. At a charge of −2, but for the move of the conduction-band bottom to HSE06's, electrons are bound hardly more deeply than in the perfect crystal, if at all, and may lie on the host. So that charge isn't counted. Whether a charge more positive than −1 is stable isn't known, since that turns on an energy that this method can't give. Whether a charge more negative than −1 is stable isn't known, since that turns on an energy that this method can't give. The hybrid ran only on its structures, so a level beside a charge of −2 isn't settled here either.", "As the Fermi level rises through the gap, the defect's charge seems to go from 0 to −2. (0/−2) isn't settled: at a charge of −1, the search for a trapped hole found only one that has at most a quarter of its orbital on any one atom, and whose depth this method can't give. Such a carrier can still be a small polaron that one atom shares with its neighbours. By r²SCAN or r²SCAN+rVV10, with the self-interaction taken out, most that we examined had over two thirds of their orbital on seven atoms. Whatever that state's energy, the charges 0 and −2 cross 2.96 eV above the valence-band top and 3.45 eV below the conduction-band bottom. The charge of 0 may not be stable at all, since the state at a charge of −1 may lie lower. No positive state was found to be stable in the gap.", "Counting from the valence-band top, the study from r²SCAN's energies, in HSE06's gap of 4.5 eV, has (0/−2) unsettled at 1.66 eV. Not all of that study's levels are settled.", "At a charge of −2, it has 3 O at 1.40 to 1.44 Å, where O had 1 O at 1.48 Å, and lies 0.6 Å off the site, and one O atom has moved 1.9 Å towards the defect's site. At a charge of 0, it has 2 O at 1.30 Å, where O had 1 O at 1.48 Å, and lies 0.5 Å off the site, and one O atom has moved 1.6 Å towards the defect's site.", "At a charge of 0, DD-RSH-CAM leaves a force of 2.5 eV/Å, net of any in the perfect cell, on an atom, so that state might gain up to some tenths of an eV by relaxing.", "No run was made at a positive charge, since the search stops where PBEsol shows no level of the defect's own for more holes, so such a state isn't ruled out.", "The remaining notes are on the crystal's structure and ground state.", "Learned potentials relaxed some other structures of this formula and put them higher, and DFT didn't calculate them, so one may still be lower."]}, "run_times": {"this_property": ["Our DFT code, r²SCAN DFPT permittivity and Born charges with their ground state (12 atoms, 5×5×5 k-mesh, further k-points of its own for the field's response): 8 s on 4 vCPUs (AMD EPYC).", "Our DFT code, RPA@r²SCAN dielectric matrix at one q-point with its ground state (12 atoms, 4 k-points, 1,038 empty bands, 150 eV screening cutoff): 10 s on 16 vCPUs (AMD EPYC).", "Our DFT code, DD-RSH-CAM single point (12 atoms, 5×5×5 k-mesh): 16 s on 16 vCPUs (AMD EPYC).", "Our DFT code, DD-RSH-CAM's screened stand-in single point with band energies, 2 runs (12 atoms, 5×5×5 k-mesh): 24 s (bands at 1 k-point) and 31 s (bands at 2 k-points) on 16 vCPUs (AMD EPYC).", "Our DFT code, r²SCAN single point (12 atoms, 5×5×5 k-mesh): 4 s on 4 vCPUs (AMD EPYC).", "Our DFT code, HSE06 single point with band energies, 2 runs (12 atoms, 5×5×5 k-mesh): 24 s (bands at 1 k-point) and 27 s (bands at 2 k-points) on 16 vCPUs.", "Our DFT code, r²SCAN single point with band energies (12 atoms, 250 k-points, bands at 4 k-points): 5 s on 4 vCPUs (AMD EPYC).", "Our DFT code, r²SCAN DFPT Γ-point phonons, permittivity and Born charges with their ground state (12 atoms, 5×5×5 k-mesh, further k-points of its own for the field's response): 15 s on 16 vCPUs (AMD EPYC).", "pydefect, finite-size charge corrections, 19 runs: 2 to 7 s each on 4 vCPUs (AMD EPYC), summing to 75 s.", "Its runs, timed or not, include those on the perfect crystal, and the semilocal search for the defect's structures."]}}